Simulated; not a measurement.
{"formula": "Zr3TaC4", "space_group": "Cmmm", "property": "relaxed structure and formation energy", "method": {"name": "r²SCAN", "program": "dft", "known_error": "On alloys and other crystals with few anions or none in our tests, it missed measured formation enthalpies by 0.05 eV per atom and volumes by 1.5% on average. Its competing phases and elements may have used one too. Put on one zero, their energies agreed within 0.13 meV per atom in nine of ten, but about one magnetic run in fifty ended in another state."}, "notes": ["A learned potential took the relaxation's first steps, and DFT finished it. No distortion of lower symmetry was looked for, except any that an order of spins or orbitals brings, so the crystal may be unstable against one.", "The values with spin–orbit coupling rest on a further run, with no atom moved. All the others leave it out.", "The hull is built from a list of measured and predicted phases of these elements, in the same method. Most of those were relaxed by a learned potential and then loosely by DFT, which in a few left the potential's cell as it was.", "In our tests the cohesive energies of 22 transition metals missed by 0.4 eV per atom on average, and a compound carries its elements' errors in proportion.", "The states at the Fermi level are averaged over about 0.1 eV.", "A label such as Zr1 counts that element's sites, in the structure's order.", "The formation energy is relative to ω-Zr (lower in r²SCAN than its usual form), bcc Ta and graphite.", "Our list of phases has no other structure of this formula, so none was compared."], "structure": {"cell": {"a": 6.575, "b": 9.274, "c": 3.28}, "sites": [["Zr", "2a", 0, 0, 0], ["Zr", "4f", 0.25, 0.25, 0.5], ["Ta", "2b", 0.5, 0, 0], ["C", "4h", 0.2601, 0, 0.5], ["C", "4i", 0, 0.2557, 0]], "relaxed_in": "r²SCAN", "before_relaxation": {"source": "a calculated one from the Alexandria database", "space_group": "Cmmm", "cell": {"a": 6.589, "b": 9.3, "c": 3.296}, "sites": [["Zr", "2a", 0, 0, 0], ["Zr", "4f", 0.25, 0.25, 0.5], ["Ta", "2b", 0.5, 0, 0], ["C", "4h", 0.2603, 0, 0.5], ["C", "4i", 0, 0.2558, 0]]}}, "values": {"formation_energy_eV_per_atom": -0.959, "energy_above_hull_meV_per_atom": 1, "cohesive_energy_eV_per_atom": 7.89, "band_gap_eV": 0.0, "states_at_fermi_level_per_eV_per_atom": 0.19, "unenhanced_sommerfeld_coefficient_mJ_per_K2_per_mol_of_atoms": 0.45, "density_g_per_cm3": 8.35, "volume_Å3_per_atom": 12.5, "magnetic_order": "none", "formation_energy_with_spin_orbit_eV_per_atom": -0.957, "band_gap_with_spin_orbit_eV": 0.0, "states_at_fermi_level_with_spin_orbit_per_eV_per_atom": 0.19, "dimensions_of_bonding": 3, "is_polar": false, "nearest_neighbours_Å": {"Ta–C": 2.27, "Zr–C": 2.32}, "neighbours": {"Zr1": "6 C at 2.37 Å, 10 Zr at 3.28 Å and 2 Ta at 3.29 Å [ZrC₆ octahedron]", "Zr2": "6 C at 2.32 Å, 8 Zr (6 at 3.28 and 2 at 3.29 Å) and 4 Ta at 3.28 Å [ZrC₆ octahedron]", "Ta": "6 C (2 at 2.27 and 4 at 2.28 Å), 2 Ta at 3.28 Å and 10 Zr (8 at 3.28 and 2 at 3.29 Å) [TaC₆ octahedron]", "C1": "2 Ta at 2.28 Å and 4 Zr (2 at 2.32 and 2 at 2.37 Å)", "C2": "1 Ta at 2.27 Å and 5 Zr (4 at 2.32 and 1 at 2.37 Å)"}, "lowest_mixture_of_other_formulas": [{"formula": "Zr5TaC6", "space_group": "C2/m", "share_of_atoms": 0.5, "formation_energy_eV_per_atom": -0.979, "structure_is_from": "Alexandria"}, {"formula": "Zr2TaC3", "space_group": "C2/m", "share_of_atoms": 0.5, "formation_energy_eV_per_atom": -0.94, "structure_is_from": "our own calculations"}], "energy_above_that_mixture_meV_per_atom": 1}, "notes_on_the_results": {"notes": ["Through its 6 C, Zr1 shares edges with 10 Zr and 2 Ta, and corners with 6 Ta. Through its 6 C, Zr2 shares edges with 8 Zr and 4 Ta, and corners with 6 Zr (Zr–C–Zr 177°). Through its 6 C, Ta shares edges with 10 Zr and 2 Ta, and corners with 6 Zr.", "The relaxed crystal is itself among the listed phases, one from Alexandria.", "No lower state came from starting with parallel spins."]}, "run_times": {"relaxation_and_ground_state": ["The learned potential PET-MAD, first guess at the structure, which DFT may not use (8 atoms): 11 s on 4 vCPUs (AMD EPYC).", "r²SCAN single point, 5 runs (8 atoms): from 7 s (96 k-points, spin-polarised) to 16 s (864 k-points) on 4 vCPUs (AMD EPYC), summing to 61 s.", "r²SCAN relaxation, 2 runs (8 atoms): 8 s (864 k-points, 4 steps) and 9 s (384 k-points, 5 steps) on 16 vCPUs (AMD EPYC).", "r²SCAN single point with band energies (8 atoms, 432 k-points, bands at 336 k-points): 11 s on 16 vCPUs (AMD EPYC).", "r²SCAN single point with density of states (8 atoms, 225 k-points, 1,800-point k-mesh for the density of states): 6 s on 16 vCPUs (AMD EPYC).", "r²SCAN+SOC single point with density of states (8 atoms, 225 k-points, 1,800-point k-mesh for the density of states): 19 s on 16 vCPUs (AMD EPYC).", "Together these used 19 vCPU-minutes."]}}